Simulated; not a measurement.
{"formula": "MgZnSe2", "space_group": "P-4m2", "property": "core-level shift in X-ray photoemission", "of": {"line": "Zn 2p", "reference": "zinc, in space group 194"}, "method": {"name": "r²SCAN without spin–orbit coupling, with a core electron taken out of one atom in a supercell of 32 atoms, and the valence electrons relaxed (ΔSCF). Our own script subtracts the reference crystal's result", "program": "VASP 6.6.1, with our DFT code and pydefect 0.10.1 for a charged supercell's images", "known_error": "In our tests on 31 lines of mostly covalent crystals with a gap and no oxygen or halogen, it missed the measured shifts by 0.3 eV on average, usually too high, and by about 0.9 in diamond, AlN and ZnS, while in ionic oxides most shifts were about 1 eV too high."}, "notes": ["The hole leaves the supercell charged. The screening part includes a correction of +0.43 eV for its periodic images, with the electrons' permittivity of 5.1 to 5.3 that our DFT code gives in r²SCAN.", "Counted from the valence band's top, as the known error's measurements of such crystals are too, a shift tells as much of that top as of the atom's charge. Counted from the Fermi level, as most spectra are, the line would lie higher by up to that top's real distance from the conduction band. The top is r²SCAN's, whose error differs between kinds of state, so a small shift between two crystals with unlike tops may be the functional's.", "A positive shift is a higher binding energy than the reference's. The initial-state part is from the level's depth in the ground state, and the screening part is positive where the hole is screened less well than in the reference. Satellites, vibrations and surfaces are left out.", "The level's depth is from the crystal's own cell, and the screening part from two runs of the supercell with the same settings, with the hole and without. There the hole's atom is a species of its own, and the others may have softer PAW files.", "The reference was calculated at its measured structure.", "The remaining notes are on the crystal's structure and ground state.", "The gap in r²SCAN+rVV10 is typically 20 to 30% too narrow, by our tests."], "caution": "The crystal's structure or ground state is in some doubt; see the notes after the results.", "structure": {"cell": {"a": 4.08, "c": 5.817}, "sites": [["Mg", "1a", 0, 0, 0], ["Zn", "1c", 0.5, 0.5, 0.5], ["Se", "2g", 0, 0.5, 0.2629]], "relaxed_in": "r²SCAN+rVV10", "starting_structure": "an ordered model of a disordered alloy, made by putting other elements into a structure from the Materials Project or the Crystallography Open Database and relaxing it with the learned potential PET-OMat"}, "values": {"binding_energy_from_the_valence_band_top_eV": 1020.93, "binding_energy_shift_eV": -0.87, "initial_state_part_eV": -2.16, "screening_part_eV": 1.29, "counted_from": "the valence band's top", "reference_counted_from": "the Fermi level"}, "ground_state": {"method": "r²SCAN+rVV10", "program": "our DFT code", "energy_above_hull_meV_per_atom": 30, "magnetic_order": "none"}, "notes_on_the_results": {"notes": ["The remaining notes are on the crystal's structure and ground state.", "Another structure of this formula, one from Alexandria in space group Pna2_1, lies 6 meV per atom below the crystal."]}, "run_times": {"this_property": ["Our DFT code, r²SCAN DFPT permittivity and Born charges with their ground state (4 atoms, 245 k-points, 245-point k-mesh for the density and further k-points of its own for the field's response): 21 s on 4 vCPUs (AMD EPYC).", "pydefect, image-charge correction: 2 s on 4 vCPUs (AMD EPYC).", "Its runs, timed or not, include those on its reference."]}}